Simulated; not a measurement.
{"formula": "Fr2CoMnS4", "space_group": "Fddd", "property": "magnetocrystalline anisotropy and orbital moments", "method": {"name": "r²SCAN with spin–orbit coupling, by second variation with a local stand-in for r²SCAN's exchange–correlation kernel in the spins' response", "program": "dft", "known_error": "On insulators with first-row d³ or high-spin d⁵ ions in our tests, it missed the measured anisotropy by up to 0.35 meV per magnetic atom."}, "notes": ["Orbital moments are means over a site's atoms, within atomic spheres, in second variation, and positive where parallel to the atom's spin.", "With so heavy an element, second variation can be a third off a self-consistent result.", "The finest k-mesh has 320 points, with 251 empty bands and a smearing of 0.05 eV.", "The anisotropy is for 0 K, and includes the dipolar energy. We haven't tested the orbital moments against measurements.", "The remaining notes are on the crystal's structure and ground state.", "Nearly all the compounds of Fr from which the hull is built are copies of like elements' compounds, so a missing competing phase is likelier than usual.", "r²SCAN's large moments can open a gap in a chalcogenide or pnictide of Fe, Co or Ni that is really a metal, as FeSe is, though a real gap may also be over twice as wide.", "r²SCAN+rVV10 can choose the wrong magnetic order, or give one to a crystal that really has none."], "caution": "Some of these results are doubtful; see the notes after them.", "values": {"anisotropy_constant_MJ_per_m3": 0.12, "anisotropy_energy_meV_per_magnetic_atom": 0.092, "easy_axis": "b", "hard_axis": "c", "direction_is_clear_of_the_known_error": false, "orbital_moments_μB": {"spins along b": {"Fr": 0.002, "Co": 0.063, "Mn": 0.013}, "spins along a": {"Fr": 0.002, "Co": 0.07, "Mn": 0.002}}}, "structure": {"origin_choice": 2, "cell": {"a": 5.395, "b": 14.219, "c": 24.546}, "sites": [["Fr", "16g", 0.125, 0.125, 0.448], ["Co", "8a", 0.125, 0.125, 0.125], ["Mn", "8b", 0.125, 0.125, 0.625], ["S", "32h", 0.1292, 0.2869, 0.9254]], "relaxed_in": "r²SCAN+rVV10", "starting_structure": "a guess, made by putting other elements into another crystal's structure, with its cell estimated from like compounds, by learned potentials and a fit to DFT's volumes"}, "ground_state": {"method": "r²SCAN+rVV10", "program": "dft", "energy_above_hull_meV_per_atom": 0, "magnetic_order": "ferrimagnetic"}, "notes_on_the_results": {"notes": ["In the calculated order, spins are opposed in all of the Co–Mn pairs at 2.70 Å. The real crystal's pattern can be another.", "Spin–orbit coupling is added to the collinear state by second variation. In r²SCAN the spin moments within atomic spheres are Co 2.40, Mn −3.12, S 0.15 μB. The magnetic atoms are taken to be those of Co and Mn. Without spin–orbit coupling, and on a rough k-mesh, the gap is about 0.2 eV.", "The easiest direction comes out as b. Spins along a cost 0.092 meV per magnetic atom more, and along c, the hardest, 0.123. The barrier between the first two is K = 0.125 MJ/m³. In our tests on insulators semilocal functionals have missed by as much as this K, so which direction is easiest is in some doubt.", "In meV per magnetic atom, the energy along a less that along b is made of +0.022 from spin–orbit coupling in second variation and +0.070 from the dipolar fields of every atom's moment, an anion's too (without a sample's shape). Half the change in each element's spin–orbit energy is Fr +0.042, Co +0.019, Mn −0.033, S −0.008. That splits what two elements cause together equally between them, and would add up to the first part if second order were exact."]}, "run_times": {"this_property": ["r²SCAN single point with force-theorem magnetic anisotropy, 2 runs (16 atoms, 40 k-points, spin-polarised): 93 s and 5.3 min (320-point k-mesh for the non-self-consistent bands) on 16 vCPUs (Intel Xeon).", "pymatgen, Ewald sums of magnetic dipoles: 1 s on 4 vCPUs (AMD EPYC).", "Together these used 1.8 vCPU-hours."]}}